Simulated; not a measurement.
{"formula": "Cu3Ag4", "space_group": "I4mm", "property": "Bader charges", "method": {"name": "r²SCAN, with Bader's analysis of the density", "program": "our DFT code", "known_error": "In our tests on over 100 crystals, our DFT code's and VASP's mean charges of an element differed by 0.01 e in the median, and by about 0.3 e at most, in perchlorates, where our DFT code's match a calculation with all the electrons."}, "notes": ["Sites are numbered by element in the order of the structure's list, and are given only where an element's atoms differ by 0.05 e or more.", "A Bader charge is not an oxidation state: in a salt it's usually smaller, and in an alloy it also counts how the atoms share the space.", "Our own script averages the atoms' charges, and gives any maximum of the density on a bond between two like atoms of a non-metal or metalloid to those atoms.", "Electrons between the atoms, as in an electride, count as an atom's unless the density has a maximum there."], "caution": "The crystal's structure or ground state is in some doubt; see the notes after the results.", "structure": {"cell": {"a": 2.84, "c": 25.681}, "sites": [["Cu", "2a", 0, 0, 0], ["Cu", "2a", 0, 0, 0.1399], ["Cu", "2a", 0, 0, 0.4446], ["Ag", "2a", 0, 0, 0.2921], ["Ag", "2a", 0, 0, 0.5701], ["Ag", "2a", 0, 0, 0.7095], ["Ag", "2a", 0, 0, 0.8745]], "relaxed_in": "r²SCAN", "starting_structure": "a calculated one from the Open Quantum Materials Database"}, "values": {"mean_charges_e": {"Cu": 0.07, "Ag": -0.05}, "charges_of_unlike_sites_e": {"Cu1": 0.05, "Cu2": 0.11, "Cu3": 0.05, "Ag1": 0.0, "Ag2": -0.11, "Ag3": -0.06, "Ag4": -0.05}, "mean_basin_volumes_Å3": {"Cu": 12.3, "Ag": 16.7}}, "ground_state": {"method": "r²SCAN", "program": "our DFT code", "energy_above_hull_meV_per_atom": 82, "magnetic_order": "none"}, "notes_on_the_results": {"notes": ["The remaining notes are on the crystal's structure and ground state.", "Another structure of this formula, one from OQMD in space group I4/mmm, lies 28 meV per atom below the crystal."]}, "run_times": {"this_property": ["Our DFT code, r²SCAN single point with Bader charges (7 atoms, 900 k-points): 81 s on 4 vCPUs (Intel Xeon)."]}}